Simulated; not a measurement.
{"formula": "CsOsF6", "space_group": "R-3", "property": "refractive index and optical absorption", "method": {"name": "r²SCAN by independent particles, moved to HSE06's gap, without excitons, local fields, phonons or spin–orbit coupling", "program": "dft", "known_error": "We have no test on magnets, and in our tests on 54 other crystals with direct gaps over 1.2 eV, it missed the refractive index measured below the gap by 3% on average."}, "notes": ["In a magnet one shift for all transitions is crude, and those within an ion's own shell, which colour many such crystals, are missing. If p, d or f levels of Os form a band edge, spin–orbit coupling mixes them, which can brighten a weak or forbidden transition, though not one that parity forbids.", "Spin–orbit coupling, which is left out, may change the gap and this spectrum.", "The onsets share the error of HSE06's gap. In our one test on a magnet of a 4d or 5d metal HSE06's gap was about 2 eV wider than the measured one, and in 44 magnetic insulators of 3d metals it missed by 0.7 eV on average.", "The remaining notes are on the crystal's structure and ground state.", "With spin–orbit coupling a gap in r²SCAN is usually too narrow, so it needn't be nearer the real one than the gap without.", "The magnetic orders were compared without spin–orbit coupling, which is strong on Os, and can change which is lowest.", "r²SCAN can choose the wrong magnetic order, or give one to a crystal that really has none."], "caution": "The crystal's structure or ground state is in some doubt; see the notes after the results.", "structure": {"cell": {"a": 7.851, "c": 8.005}, "sites": [["Cs", "3a", 0, 0, 0], ["Os", "3b", 0, 0, 0.5], ["F", "18f", 0.0495, 0.2148, 0.6387]], "relaxed_in": "r²SCAN", "starting_structure": "a calculated one, made by putting other elements into a structure from the Materials Project or the Crystallography Open Database and relaxing it with the learned potential PET-OMat"}, "values": {"refractive_index_at_long_wavelengths": 1.58, "electronic_permittivity": 2.49, "refractive_index_at_589_nm": 1.6, "refractive_index_at_589_nm_by_polarisation": {"across c": 1.59, "along c": 1.6}, "birefringence_at_long_wavelengths": 0.013, "birefringence_at_589_nm": 0.013, "abbe_number": 44, "onset_of_direct_absorption_at_1_per_μm_eV": 3.83, "onset_above_band_gap_eV": 0.0, "onset_of_direct_absorption_at_10_per_μm_eV": 6.62, "direct_absorption_at_589_nm_per_μm": 0, "efficiency_of_an_ideal_solar_cell_0.5_μm_thick_by_direct_absorption_percent": 0.1}, "ground_state": {"method": "r²SCAN", "program": "dft", "energy_above_hull_meV_per_atom": 0, "magnetic_order": "antiferromagnetic"}, "notes_on_the_results": {"notes": ["Every transition is moved up by 1.54 eV, which makes the least direct gap 3.83 eV, as in HSE06. That is also its band gap.", "The transition across r²SCAN's least direct gap is forbidden or nearly so: its Kane energy 2|p|²/m is under 0.01 eV. The first transition at that point whose mean Kane energy is 1 eV or more lies 2.91 eV higher.", "Up to 11 eV, the mean ε₂, smoothed by 0.1 eV, has peaks of 8.4 at 6.9 eV, 0.52 at 7.9 eV, 3.4 at 10.0 eV and 5.5 at 10.8 eV.", "The remaining notes are on the crystal's structure and ground state.", "Without a U, the gap in r²SCAN of a compound with moments on an open d shell can be several times too narrow."]}, "run_times": {"this_property": ["HSE06 single point with band energies (16 atoms, 3×3×3 k-mesh, bands at 3 k-points, spin-polarised): 15 s on 16 vCPUs (AMD EPYC 9R45).", "r²SCAN single point with independent-particle optics (16 atoms, 162 k-points, 134 bands, k·p interpolation between the k-points, spin-polarised): 45 s on 16 vCPUs (Intel Xeon).", "r²SCAN single point with independent-particle optics (16 atoms, 162 k-points, 1 k-point for the optics, 35 empty bands, spin-polarised): 26 s on 16 vCPUs (Intel Xeon).", "Together these used 23 vCPU-minutes."]}}